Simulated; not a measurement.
{"step": "CH3CH(CH3)NCH* → CH3C(CH3)NCH* + H*", "face": "NiSi(010)", "about": "Part of a network of reactions for the thermal atomic layer deposition of NiSi on itself. The slab was cut from the crystal at rev-vdW-DF2's lattice (a = 5.156, b = 3.364, c = 5.600 Å), and is 6.7 Å thick, with its lowest 40% of atoms held and Ni and Si outermost. In rev-vdW-DF2 its surface energy is 16% above that of the lowest face that was tried, (111), at chemical potentials midway between those of the film's equilibria with its two neighbouring solids. In rev-vdW-DF2's tests of this slab with Cl, CO and an adatom, a finer k-mesh than the energies' moved an energy of adsorption by up to 0.01 eV (0.9%), a wider cell (where the site was the same) by 0.05 eV (3.9%), and more held layers by 0.03 eV (2.3%), where the percentages are of those energies' mean size. Large adsorbates in the wide cell also shift the top atoms sideways, by up to 0.5 Å, which those tests don't cover. ", "method": "Plane-wave PAW DFT in our DFT code. rev-vdW-DF2 made the structures and vibrations, from starts that learned potentials proposed, and r²SCAN+rVV10, optB88-vdW and RPBE are single points on those structures. optB88-vdW is close kin to rev-vdW-DF2, so their agreement shows little, and RPBE has no dispersion, so it binds large fragments too weakly. A star marks what is adsorbed. Each fragment is alone in its cell on a clean face, where a film that grows is crowded and rough. Energies are electronic, with no zero-point energy unless they say so. The slab is Ni40Si40, with its lowest 32 atoms held, in a cell of 1.16 nm² by 25 Å, with a dipole correction. Its k-mesh is 2×2 shifted for structures and 3×3 shifted for energies, which are extrapolated from a Gaussian smearing of 0.2 eV. Each energy had a search for lower electronic states. rev-vdW-DF2's also tested for a magnet, and the other methods have spin only where it found one. Wavenumbers are with the slab held still, so by the reduced mass the stretch of a bond to one of its atoms is too low, by up to about half where that atom is much the lighter. Reactants and products are each at their lowest found, and apart, from runs that aren't among those timed here. Atoms count as bonded within 1.22 times the sum of their covalent radii plus 0.1 Å, and hollows of different stacking aren't told apart.", "search": "The learned potential PET-MAD began 18 scans and 40 guesses with the bonds half made, and refined the lowest, which it also tried at 24 other places. Another learned potential climbed from 32 copies of the lowest tops. DFT tried 1 of the lowest paths, and a lower one may exist. Moves between sites and conformers are taken to be faster than the step. One calculator jumped between all these structures, which is the likely cause of any warning on its trajectory's energy.", "known_errors": ["Against 15 barriers of small molecules on Ru, Rh, Ir and NiAl, derived from measurements (three are those of functionals that match molecular beams, one of them RPBE), the mean absolute error was 0.41 eV (46% of the mean size) in rev-vdW-DF2, 0.50 (55%) in r²SCAN+rVV10, 0.35 (39%) in optB88-vdW and 0.16 (18%) in RPBE. On average rev-vdW-DF2 put the 7 from the gas 0.56 eV (77%) too low, the 5 splittings on the surface 0.29 eV (31%) too low and the 3 recombinations 0.28 eV (22%) too high. In rev-vdW-DF2, 29 differences between them of over 0.2 eV (0.87 on average) were 58% off, and 86% had the right sign. So rev-vdW-DF2 missed our pass mark (0.2 eV and 25%, with differences under 50% off and 85% right in sign). RPBE met it. Trends between faces are barely tested. No measured case had a halogen, a precursor or a large ligand, or was on Mo or a silicide.", "A random 162 steps were searched again on PET-MAD alone, about three times as hard and from another seed. In rev-vdW-DF2 its top was over 0.1 eV lower (about 14% of a typical barrier) in 24, and that much higher in 11. Only 10 of the lower ones were converged saddles that lead to the products, and those were at most 0.5 eV lower.", "As a test of the program alone, VASP made r²SCAN+rVV10 single points on the same structures for 1099 steps of smaller fragments without spin. Its barriers differed from our DFT code's by a mean 0.004 eV (0.6% of their mean size), and by at most 0.03."], "outcome": "The top is a saddle that was converged on DFT's forces, with a negative curvature along its mode. DFT relaxations from its two sides gave the structures before and after it. Those could stop at 0.05 eV/Å, so either may be a shelf and no true minimum.", "top_above_the_reactants_eV": {"rev-vdW-DF2": 0.53, "r²SCAN+rVV10": 0.46, "optB88-vdW": 0.62, "RPBE": 0.83, "range": "0.37 eV, 61% of their mean size (0.16 eV without RPBE)"}, "reaction_energy_eV": {"rev-vdW-DF2": 0.08, "r²SCAN+rVV10": -0.08, "optB88-vdW": 0.15, "RPBE": 0.53, "range": "0.61 eV, 290% of their mean size (0.23 eV without RPBE)", "signs": "differ"}, "rates": {"about": "By transition-state theory, at kT/h over the highest in free energy of the top and the two sides, with no tunnelling, diffusion or count of equivalent paths. Where two fragments meet, a constant is per site, and is to be multiplied by both coverages. The adsorbate's atoms vibrate harmonically on a rigid slab, with imaginary modes and those under 50 cm⁻¹ raised to that, which understates the entropy of what is loosely bound.", "°C": [200, 300, 400], "forward": {"rev-vdW-DF2_zero_point_change_to_the_top_eV": -0.19, "rev-vdW-DF2_prefactor_over_the_top_at_300_°C_per_s": "1.0e+12", "log10_rate_constant_per_s": {"rev-vdW-DF2": [8.3, 9.0, 9.5], "r²SCAN+rVV10": [9.1, 9.6, 10.0], "optB88-vdW": [7.5, 8.3, 8.9], "RPBE": [5.2, 6.4, 7.3], "range": [3.9, 3.2, 2.7], "range_without_RPBE": [1.6, 1.3, 1.1]}}, "backward": {"rev-vdW-DF2_zero_point_change_to_the_top_eV": -0.03, "rev-vdW-DF2_prefactor_over_the_top_at_300_°C_per_s": "1.4e+13", "log10_rate_constant_per_s": {"rev-vdW-DF2": [8.6, 9.4, 10.0], "r²SCAN+rVV10": [7.6, 8.6, 9.3], "optB88-vdW": [8.4, 9.3, 9.9], "RPBE": [10.1, 10.7, 11.1], "range": [2.5, 2.1, 1.8], "range_without_RPBE": [1.0, 0.8, 0.7]}}}, "in_rev-vdW-DF2": {"apart": {"CH3CH(CH3)NCH*": "C to 1 Si; N to 1 Si", "CH3C(CH3)NCH*": "C to 1 Ni and 1 Si; N to 1 Si; C to 1 Si", "H*": "H to 1 Si"}, "along_the_path": {"before": {"eV_against_the_top_on_the_structures_mesh": -0.51, "parting_C4–H5_Å": 1.11, "bonded": "C to 1 Si; N to 1 Si"}, "top": {"eV_against_the_top_on_the_structures_mesh": 0.0, "parting_C4–H5_Å": 1.54, "bonded": "C to 1 Ni and 1 Si; N to 1 Si; H to 1 Si"}, "after": {"eV_against_the_top_on_the_structures_mesh": -0.32, "parting_C4–H5_Å": 2.76, "bonded": "C to 1 Ni and 1 Si; N to 1 Si; H to 1 Si"}}, "at_the_top": {"bonds_to_the_slab_Å": {"C1–Si(s)": [1.86], "C1–Ni(s)": [2.13], "N3–Si(s)": [1.85], "H5–Si(s)": [1.64]}, "own_bonds_Å": {"C1–N3": 1.41, "N3–C4": 1.37, "C4–C6": 1.5, "C4–C10": 1.5}, "bader_charge_e": -1.59, "bader_charges_e": {"C1": -0.45, "N3": -1.4, "C4": 0.43, "C6": 0.02, "C10": 0.02}, "work_function_eV": {"clean": 5.01, "with_it": 4.12}, "d_band_centre_of_the_bonded_atoms_when_clean_eV": -1.77, "largest_move_of_a_slab_atom_Å": 0.13, "wavenumbers_cm-1": "680i 104 144 149 163 235 250 262 314 401 438 501 637 701 727 843 853 923 968 991 1011 1127 1223 1237 1262 1339 1355 1372 1388 1413 1435 1447 2789 2924 2951 2981 3023 3025 3033", "structure_Å": "C1 0.00 0.00 1.37; H2 0.51 -0.20 2.32; N3 -1.00 0.99 1.46; C4 -0.91 2.03 2.35; H5 -0.43 3.19 1.47; C6 0.21 2.01 3.36; H7 0.06 1.20 4.09; H8 1.18 1.86 2.87; H9 0.23 2.96 3.90; C10 -2.19 2.69 2.78; H11 -1.99 3.64 3.29; H12 -2.87 2.91 1.92; H13 -2.75 2.02 3.46; Si(s) 0.06 -1.31 0.05; Ni(s) 1.55 0.42 -0.03; Si(s) -2.03 1.24 -0.06; Si(s) 0.11 3.83 0.05"}}, "run_times": ["a search for a fragment's poses with the learned potential PET-MAD (93 atoms): 901 s on 16 vCPUs (AMD EPYC).", "a search for a step's saddles with the learned potential PET-MAD (93 atoms): 866 s on 16 vCPUs (Intel Xeon).", "rev-vdW-DF2 search for a saddle and its ends in our DFT code, with the learned potential PET-MAD choosing the steps (93 atoms): 494 s on 16 vCPUs (AMD EPYC).", "rev-vdW-DF2 relaxation of a slab in our DFT code (80 atoms): 40 s on 16 vCPUs (Intel Xeon).", "rev-vdW-DF2 single point on a slab in our DFT code, with a search for lower electronic states, 3 runs (80 to 93 atoms): 38 to 545 s each on 16 vCPUs (AMD EPYC, Intel Xeon).", "r²SCAN+rVV10 single point on a slab in our DFT code, with a search for lower electronic states, 2 runs (80 to 93 atoms): 230 to 477 s each on 16 vCPUs (AMD EPYC, Intel Xeon).", "optB88-vdW single point on a slab in our DFT code, with a search for lower electronic states, 2 runs (80 to 93 atoms): 35 to 77 s each on 16 vCPUs (AMD EPYC, Intel Xeon).", "RPBE single point on a slab in our DFT code, with a search for lower electronic states, 2 runs (80 to 93 atoms): 28 to 89 s each on 16 vCPUs (AMD EPYC, Intel Xeon).", "searches for saddles and their ends with a learned potential, and not DFT (93 atoms): 29 s on one shared H100.", "rev-vdW-DF2 force constants of an adsorbate by finite differences in our DFT code, 3 runs (93 atoms): 356 to 388 s each on 16 vCPUs (AMD EPYC)."]}